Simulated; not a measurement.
{"formula": "C6H4BF3O2", "space_group": "P2_1/c", "property": "electric field gradients and quadrupole couplings", "method": {"name": "r²SCAN+rVV10", "program": "dft", "known_error": "In our tests on 74 crystals, 83 quadrupole couplings of various elements lay typically 10% from the measured ones, and within 25% four times in five, though small ones can be far off."}, "notes": ["The gradients are for atoms at rest. Vzz is the tensor's principal value of largest size. A coupling is the size of eQVzz/h, for the isotope's tabulated quadrupole moment Q (Stone, IAEA, INDC(NDS)-0833, 2021). A site's number counts its element's sites in the structure's order.", "Our tests had no ²H. Where water or a CH₃, NH₃ or NH₄ group turns, a measured coupling is an average, and can be far smaller.", "The remaining notes are on the crystal's structure and ground state.", "In a crystal of molecules, the gap in r²SCAN+rVV10 was typically 35 to 45% narrower than by G₀W₀ in our tests."], "caution": "Some of these results are doubtful; see the notes after them.", "values": {"sites": {"C1": {"Vzz_1e21_V_per_m2": -4.38, "asymmetry": 0.71}, "C2": {"Vzz_1e21_V_per_m2": 1.26, "asymmetry": 0.16}, "C3": {"Vzz_1e21_V_per_m2": -1.78, "asymmetry": 0.85}, "C4": {"Vzz_1e21_V_per_m2": -4.46, "asymmetry": 0.67}, "C5": {"Vzz_1e21_V_per_m2": -4.44, "asymmetry": 0.73}, "C6": {"Vzz_1e21_V_per_m2": 1.42, "asymmetry": 0.34}, "H1": {"Vzz_1e21_V_per_m2": 2.9, "asymmetry": 0.08, "isotope": "2H", "quadrupole_coupling_size_MHz": 0.2, "highest_NQR_line_MHz": 0.154}, "H2": {"Vzz_1e21_V_per_m2": 3.31, "asymmetry": 0.09, "isotope": "2H", "quadrupole_coupling_size_MHz": 0.229, "highest_NQR_line_MHz": 0.177}, "H3": {"Vzz_1e21_V_per_m2": 3.75, "asymmetry": 0.09, "isotope": "2H", "quadrupole_coupling_size_MHz": 0.259, "highest_NQR_line_MHz": 0.2}, "H4": {"Vzz_1e21_V_per_m2": 2.85, "asymmetry": 0.07, "isotope": "2H", "quadrupole_coupling_size_MHz": 0.197, "highest_NQR_line_MHz": 0.151}, "B": {"Vzz_1e21_V_per_m2": 2.9, "asymmetry": 0.27, "Vzz_axis": "at 90° to its shortest bond (to O)", "isotope": "11B", "quadrupole_coupling_size_MHz": 2.84, "highest_NQR_line_MHz": 1.44}, "O1": {"Vzz_1e21_V_per_m2": 10.1, "asymmetry": 0.27, "isotope": "17O", "quadrupole_coupling_size_MHz": 6.25, "highest_NQR_line_MHz": 1.85}, "O2": {"Vzz_1e21_V_per_m2": 10.8, "asymmetry": 0.45, "isotope": "17O", "quadrupole_coupling_size_MHz": 6.67, "highest_NQR_line_MHz": 1.93}, "F1": {"Vzz_1e21_V_per_m2": 27.3, "asymmetry": 0.23}, "F2": {"Vzz_1e21_V_per_m2": 27.4, "asymmetry": 0.21}, "F3": {"Vzz_1e21_V_per_m2": 27.1, "asymmetry": 0.2}}}, "structure": {"cell": {"a": 4.973, "b": 5.206, "c": 24.063, "beta": 102.03}, "sites": [["C", "4e", 0.0213, 0.0405, 0.1535], ["C", "4e", 0.0841, 0.2349, 0.1932], ["C", "4e", 0.1443, 0.495, 0.6069], ["C", "4e", 0.2858, 0.0939, 0.6855], ["C", "4e", 0.3474, 0.1863, 0.1041], ["C", "4e", 0.4231, 0.1124, 0.6414], ["H", "4e", -0.0181, 0.2503, 0.2285], ["H", "4e", 0.2039, 0.031, 0.4736], ["H", "4e", 0.4246, 0.7686, 0.0372], ["H", "4e", 0.4179, 0.4792, 0.864], ["B", "4e", 0.063, 0.7129, 0.5615], ["O", "4e", 0.1871, 0.1709, 0.4456], ["O", "4e", 0.235, 0.7099, 0.0269], ["F", "4e", 0.1714, 0.1287, 0.8381], ["F", "4e", 0.3532, 0.5983, 0.223], ["F", "4e", 0.4846, 0.1671, 0.0614]], "relaxed_in": "r²SCAN+rVV10", "starting_structure": "a measured one from the Crystallography Open Database"}, "ground_state": {"method": "r²SCAN+rVV10", "program": "dft", "energy_above_hull_meV_per_atom": 353, "magnetic_order": "none"}, "notes_on_the_results": {"notes": ["By Löwdin's projections, B's p orbital along the axis of Vzz holds 0.49 electrons, and the two across it 0.65 each on average. These counts move charge from anions to cations, so they compare only between sites with like neighbours, and to about 0.03 electron. In our tests an imbalance of under 0.2 electron followed the gradient poorly.", "Where the asymmetry is near 1, Vzz's sign and axis say little.", "The remaining notes are on the crystal's structure and ground state.", "Its volume ends 6% smaller than in the measured structure from which it began. The calculation leaves out thermal and zero-point expansion."]}, "run_times": {"this_property": ["r²SCAN+rVV10 single point with electric field gradients (64 atoms, 64 k-points): 32 s on 16 vCPUs (Intel Xeon).", "r²SCAN+rVV10 single point (64 atoms, 64 k-points): 48 s on 16 vCPUs (Intel Xeon).", "Together these used 21 vCPU-minutes."]}}